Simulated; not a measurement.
{"formula": "La2NTeF", "space_group": "I-4m2", "property": "band gap under pressure", "method": {"name": "r²SCAN, from cells of slightly less and more volume with the shape and atoms relaxed, at 0 K", "program": "dft", "known_error": "In our tests of r²SCAN on nine mostly stiff crystals without moments, the gap's dE/d ln V was on average 1.0 eV from the measured one and its dE/dP 7 meV per GPa, though a soft crystal's error per GPa can be many times that."}, "notes": ["The slopes leave out spin–orbit coupling, which can change them.", "The remaining notes are on the crystal's structure and ground state.", "The gap in r²SCAN is typically 20 to 30% too narrow, by our tests.", "With spin–orbit coupling a gap in r²SCAN is usually too narrow, so it needn't be nearer the real one than the gap without."], "caution": "Some of these results are doubtful; see the notes after them.", "values": {"gap_slope_with_pressure_meV_per_GPa": -24.8, "gap_slope_with_log_volume_eV": 1.65, "least_direct_gap_slope_with_log_volume_eV": 0.34, "hydrostatic_bulk_modulus_GPa": 66.6}, "structure": {"cell": {"a": 4.139, "c": 13.339}, "sites": [["La", "4e", 0, 0, 0.3449], ["N", "2c", 0, 0.5, 0.25], ["Te", "2a", 0, 0, 0], ["F", "2d", 0, 0.5, 0.75]], "relaxed_in": "r²SCAN", "starting_structure": "a calculated one from the Alexandria database"}, "ground_state": {"method": "r²SCAN", "program": "dft", "energy_above_hull_meV_per_atom": 79, "band_gap_eV": 2.19, "band_gap_with_spin_orbit_eV": 2.04, "magnetic_order": "none"}, "notes_on_the_results": {"notes": ["With 2% less and more volume (steps of 0.02 in ln V), and the shape and atoms relaxed, the pressure changes by +1.39 and −1.28 GPa, which is a bulk modulus of 66.6 GPa. Each 1% of volume changes a by 0.28% and c by 0.45%.", "The r²SCAN gap changes by −33 meV when squeezed and by +33 meV when stretched, so dE/d ln V is 1.65 eV and dE/dP is −24.8 meV per GPa.", "The least direct gap changes by −9 meV when squeezed and by +5 meV when stretched, so its dE/d ln V is 0.34 eV and its dE/dP is −5.1 meV per GPa. The two sides differ, so that slope is rough.", "A slope of under 1 eV in the volume is within the method's error, so even its sign is unsure.", "The remaining notes are on the crystal's structure and ground state.", "The crystal lies 79 meV per atom above another structure of this formula, one from our own calculations in space group Cmme."]}, "run_times": {"this_property": ["r²SCAN relaxation in a fixed cell, 5 runs (5 atoms, 400 k-points): from 15 s (1 step) to 29 s (3 steps) on 4 vCPUs (AMD EPYC), summing to 1.7 min.", "r²SCAN single point with band energies, 3 runs (5 atoms, bands at 40 k-points): from 10 s (100 k-points) to 10 s (72 k-points) on 4 vCPUs (AMD EPYC), summing to 30 s.", "Together these used 8.9 vCPU-minutes."]}}